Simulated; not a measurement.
{"material": "YPd₃ on 6H-SiC(000-1)", "family": "contacts to silicon carbide", "design": {"semiconductor": "6H-SiC", "face": "(000-1)", "contact": "YPd3"}, "name": "YPd₃ on 6H-SiC(000-1)", "semiconductor": "6H-SiC", "semiconductor_face": "(000-1)", "contact": "YPd3", "contact_structure": "relaxed from COD 1522384", "contact_space_group": "Pm-3m", "spin": "none, so any magnetic order is left out", "terminating_element": null, "segregated_element": null, "method": "Periodic cells of alternating semiconductor and contact, each with two interfaces and its own orientation of the contact, which takes the strain. The learned potential PET-MAD chose each cell's endings and arrangement. Our DFT code then relaxed all but the semiconductor's middle in r²SCAN (PAW, 480 eV). A barrier joins r²SCAN's Fermi level to the bulk's HSE06 band edges through the electrostatic potential in that middle, with spin–orbit coupling in the valence edge. It is the named face's, and the interface energy is the mean of that face's and the opposite one's. The interface energy is against the bulk semiconductor and the strained contact, whose strain energy is the learned potential's, at the chemical potentials given, which are in the middle of any range that is left free, and against the pure element for any added atoms. That with no reservoir has each cell at the potentials that favour it least, of those that the two crystals allow. A relaxation has settled once its forces are under 0.12 eV/Å and the next step promises under 0.03 eV, or once they are under 0.35 eV/Å and two steps have gained under 0.03 eV.", "check_against_measurements": {"summary": "This method failed its comparison with measurements on such contacts. Against 8 published barriers of cleanly laid or reacted contacts on bare 6H-SiC, it was 0.39 eV off (root mean square), and 0.18 eV too high on average. Seven more, on oxygen-covered 3C-SiC, were 0.71 eV too low. Over all 15, the difference between two contacts was 0.51 eV off, which is worse than the 0.41 eV of predicting none, and had the right sign in only 12 of 23 pairs that differ by 0.2 eV or more. Most compounds, and interface energies, are unchecked. The calculated gaps are 0.11 to 0.14 eV under the measured ones in Hara's thesis (Kyoto University). So these values are this method's, and aren't known to be a real contact's.", "properties": {}}, "notes": ["with one cell, the barrier is that of the arrangement found, and another search could give a different one", "on this polar face the barrier is rough, as the potential's slope in the semiconductor's middle is followed in a straight line to the face", "every interface is clean and at 0 K; the search lets the outer 3 to 4 Å of each crystal mix, which for a reactive metal can take up most or all of the contact, as that may be only 11 Å thick", "the search is short and can miss the lowest arrangement, and the barriers have no image lowering or band bending", "the k-mesh is shifted to leave out the zone's centre, so states at a band's very edge aren't sampled; a negative barrier means that the Fermi level lies in the band, and its size is rough", "VASP supplied the band edges' small steps from the k-mesh to the true extrema, and the spin–orbit shift", "the search could add or remove outer atoms, so the element that meets the contact needn't be the one that usually ends this face"], "electron_barrier_eV": 0.5, "hole_barrier_eV": 2.41, "hse06_band_gap_eV": 2.91, "interface_energy_J_per_m2": 1.1, "interface_energy_with_no_reservoir_J_per_m2": 1.77, "values_are": "means over the cells", "cells_without_a_result": 0, "barrier_standard_error_eV": 0.27, "barrier_standard_error_is": "from the 0.27 eV by which such a contact's cells usually scatter", "chemical_potentials_against_the_elements_eV": {"Si": -0.36, "C": -0.36, "Y": -1.81, "Pd": -0.6}, "cells": [{"contact_face": "(111)", "contact_strains_percent": [6.3, 6.3], "area_angstrom2": 32.8, "formula": "C32Pd17Si38Y6", "electron_barrier_eV": 0.5, "hole_barrier_eV": 2.41, "interface_energy_J_per_m2": 1.1, "rough_electron_barrier_at_the_opposite_face_eV": 0.98, "k_mesh": [6, 6, 1], "largest_force_eV_per_angstrom": 0.059, "relaxation_settled": true, "thickest_mixed_layer_angstrom": 1.3, "contact_atoms": 23, "contact_atoms_over_3.6_angstrom_from_the_semiconductors": 11, "structure_from_the_learned_potential": {"lattice_angstrom": [[6.153, 0.0, 0.0], [3.077, 5.329, 0.0], [-0.937, -2.52, 35.961]], "species": ["Pd", "Y", "Pd", "Pd", "Si", "Pd", "Y", "Pd", "Si", "Si", "Si", "Si", "Si", "C", "C", "C", "C", "Si", "Si", "Si", "Si", "C", "C", "C", "C", "Si", "Si", "Si", "Si", "C", "C", "C", "C", "Si", "Si", "Si", "Si", "C", "C", "C", "C", "Si", "Si", "Si", "Si", "C", "C", "C", "C", "Si", "Si", "Si", "Si", "C", "C", "C", "C", "Si", "Si", "Si", "Si", "C", "C", "C", "C", "Si", "Si", "Si", "Si", "C", "C", "C", "C", "Si", "Si", "Si", "Si", "Pd", "Pd", "Pd", "Y", "Pd", "Pd", "Pd", "Y", "Pd", "Y", "Pd", "Pd", "Pd", "Y", "Pd", "Pd"], "cartesian_positions_angstrom": [[5.766, 5.058, -15.564], [4.032, 2.591, -15.278], [7.099, 2.612, -15.298], [8.445, 5.108, -15.256], [1.126, 0.561, -14.104], [2.61, 1.996, -12.811], [6.393, 4.198, -12.882], [5.499, 1.368, -12.809], [3.269, 4.298, -12.455], [6.118, 1.763, -10.493], [3.07, 1.758, -10.43], [4.539, 4.456, -10.369], [7.803, 4.456, -10.321], [6.164, 3.576, -9.895], [1.502, 0.903, -9.789], [4.616, 0.898, -9.746], [3.096, 3.496, -9.662], [6.157, 3.562, -7.909], [1.525, 0.894, -7.884], [4.619, 0.894, -7.862], [3.084, 3.54, -7.812], [6.147, 5.332, -7.271], [7.677, 2.665, -7.254], [4.636, 2.667, -7.245], [3.076, 5.329, -7.244], [0.001, 0.002, -5.347], [1.532, 2.665, -5.349], [6.151, 5.329, -5.358], [4.626, 2.666, -5.345], [4.613, 0.887, -4.724], [6.156, 3.557, -4.718], [1.539, 0.889, -4.722], [3.078, 3.55, -4.726], [4.615, 0.888, -2.831], [6.153, 3.553, -2.831], [1.538, 0.888, -2.831], [3.077, 3.553, -2.831], [3.077, 1.776, -2.204], [4.615, 4.441, -2.204], [6.153, 1.776, -2.204], [7.692, 4.441, -2.204], [3.077, 1.776, -0.317], [4.615, 4.441, -0.317], [6.153, 1.776, -0.317], [7.692, 4.441, -0.317], [0.0, 0.0, 0.307], [1.538, 2.664, 0.307], [6.153, 5.329, 0.307], [4.615, 2.664, 0.307], [0.0, 0.0, 2.2], [1.538, 2.664, 2.2], [6.153, 5.329, 2.2], [4.615, 2.664, 2.2], [3.077, 1.776, 2.831], [4.615, 4.441, 2.831], [6.153, 1.776, 2.831], [7.692, 4.441, 2.831], [3.076, 1.771, 4.708], [4.617, 4.441, 4.708], [6.153, 1.774, 4.721], [7.689, 4.441, 4.708], [4.61, 0.884, 5.359], [6.153, 3.556, 5.358], [1.543, 0.884, 5.36], [3.076, 3.55, 5.323], [3.076, 3.55, 7.182], [6.153, 3.557, 7.241], [1.545, 0.881, 7.244], [4.607, 0.881, 7.243], [3.076, 5.319, 7.843], [1.543, 2.665, 7.844], [4.608, 2.665, 7.843], [3.076, -0.004, 7.924], [4.443, 2.771, 9.705], [1.716, 2.771, 9.704], [3.079, 5.124, 9.705], [6.158, 5.319, 9.84], [4.694, 0.935, 11.292], [1.463, 0.934, 11.287], [6.155, 3.452, 11.297], [3.077, 3.551, 12.058], [4.743, 2.584, 13.894], [6.161, 0.157, 13.883], [7.556, 2.576, 13.88], [3.073, -0.008, 13.818], [7.71, 4.432, 16.032], [6.156, 1.787, 16.246], [4.617, 4.455, 16.079], [3.068, 1.746, 16.075], [1.567, 0.854, 18.409], [3.04, 3.522, 18.326], [4.559, 0.782, 18.328], [6.189, 3.681, 18.339]]}, "structure_relaxed_in_r2scan": {"lattice_angstrom": [[6.153, 0.0, 0.0], [3.077, 5.329, 0.0], [-0.93, -2.485, 35.926]], "species": ["Pd", "Y", "Pd", "Pd", "Si", "Pd", "Y", "Pd", "Si", "Si", "Si", "Si", "Si", "C", "C", "C", "C", "Si", "Si", "Si", "Si", "C", "C", "C", "C", "Si", "Si", "Si", "Si", "C", "C", "C", "C", "Si", "Si", "Si", "Si", "C", "C", "C", "C", "Si", "Si", "Si", "Si", "C", "C", "C", "C", "Si", "Si", "Si", "Si", "C", "C", "C", "C", "Si", "Si", "Si", "Si", "C", "C", "C", "C", "Si", "Si", "Si", "Si", "C", "C", "C", "C", "Si", "Si", "Si", "Si", "Pd", "Pd", "Pd", "Y", "Pd", "Pd", "Pd", "Y", "Pd", "Y", "Pd", "Pd", "Pd", "Y", "Pd", "Pd"], "cartesian_positions_angstrom": [[5.715, 5.019, -15.517], [4.005, 2.479, -15.282], [7.096, 2.605, -15.288], [8.436, 5.061, -15.182], [1.101, 0.617, -14.059], [2.601, 2.012, -12.795], [6.339, 4.104, -12.851], [5.406, 1.336, -12.76], [3.193, 4.33, -12.482], [6.133, 1.776, -10.481], [3.085, 1.746, -10.444], [4.542, 4.462, -10.372], [7.813, 4.477, -10.34], [6.176, 3.588, -9.89], [1.516, 0.902, -9.778], [4.628, 0.905, -9.722], [3.101, 3.497, -9.673], [6.166, 3.569, -7.912], [1.53, 0.895, -7.887], [4.624, 0.897, -7.857], [3.09, 3.538, -7.827], [6.152, 5.336, -7.258], [7.685, 2.668, -7.248], [4.643, 2.672, -7.238], [3.081, 5.327, -7.236], [0.004, 0.002, -5.35], [1.534, 2.667, -5.352], [6.152, 5.331, -5.358], [4.629, 2.669, -5.347], [4.616, 0.89, -4.72], [6.158, 3.559, -4.712], [1.54, 0.891, -4.717], [3.079, 3.552, -4.721], [4.615, 0.888, -2.831], [6.153, 3.553, -2.831], [1.538, 0.888, -2.831], [3.077, 3.553, -2.831], [3.077, 1.776, -2.204], [4.615, 4.441, -2.204], [6.153, 1.776, -2.204], [7.692, 4.441, -2.204], [3.077, 1.776, -0.317], [4.615, 4.441, -0.317], [6.153, 1.776, -0.317], [7.692, 4.441, -0.317], [0.0, 0.0, 0.307], [1.538, 2.664, 0.307], [6.153, 5.329, 0.307], [4.615, 2.664, 0.307], [0.0, 0.0, 2.2], [1.538, 2.664, 2.2], [6.153, 5.329, 2.2], [4.615, 2.664, 2.2], [3.077, 1.776, 2.831], [4.615, 4.441, 2.831], [6.153, 1.776, 2.831], [7.692, 4.441, 2.831], [3.077, 1.772, 4.713], [4.617, 4.442, 4.713], [6.153, 1.776, 4.725], [7.688, 4.442, 4.713], [4.611, 0.885, 5.358], [6.153, 3.557, 5.354], [1.542, 0.885, 5.354], [3.075, 3.551, 5.324], [3.074, 3.55, 7.19], [6.15, 3.56, 7.244], [1.544, 0.88, 7.244], [4.607, 0.883, 7.252], [3.077, 5.318, 7.84], [1.539, 2.664, 7.842], [4.606, 2.669, 7.84], [3.074, -0.003, 7.918], [4.48, 2.788, 9.702], [1.655, 2.729, 9.708], [3.119, 5.149, 9.702], [6.127, 5.312, 9.834], [4.688, 0.928, 11.237], [1.464, 0.937, 11.293], [6.16, 3.46, 11.294], [3.069, 3.545, 12.025], [4.75, 2.595, 13.873], [6.166, 0.154, 13.863], [7.559, 2.582, 13.869], [3.083, 0.002, 13.861], [7.722, 4.424, 16.042], [6.154, 1.766, 16.231], [4.617, 4.442, 16.082], [3.075, 1.785, 16.066], [1.586, 0.882, 18.394], [3.044, 3.551, 18.332], [4.546, 0.795, 18.333], [6.206, 3.638, 18.339]]}}], "notes_on_the_results": {"notes": ["the search could add or remove atoms at the chemical potentials given, as if from a reservoir, and the interface energy includes what that gained; had the two crystals been their only source, with pure elements left over, the same cells would give 1.77 J/m², or less if those elements reacted in turn"]}, "run_times": ["structure search with the learned potential PET-MAD (93 atoms): 546 s on 16 vCPUs (AMD EPYC).", "r²SCAN relaxation in our DFT code (93 atoms): 194 s on 16 vCPUs (AMD EPYC).", "r²SCAN single point in our DFT code (93 atoms): 186 s on 16 vCPUs (AMD EPYC)."]}